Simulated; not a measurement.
{"formula": "Ca2MgO3", "space_group": "P-3m1", "property": "shifts of the vibrations at Γ with pressure", "method": {"name": "harmonic modes at Γ, from force constants by perturbation theory in r²SCAN, in cells with 2% less and more volume, with the shape and atoms relaxed", "program": "The DFT code, with our own scripts for the modes and their slopes", "known_error": "In our tests on 14 insulators without moments, half of 62 measured slopes, all under 10 cm⁻¹ per GPa, were met within 0.4, and nine in ten within 1.1."}, "notes": ["A Grüneisen parameter is −d ln ν/d ln V, and a slope is that times the frequency over the bulk modulus, both at zero pressure and 0 K.", "In our tests, two codes' Grüneisen parameters differed by up to 0.15 for lines above 170 cm⁻¹, and mostly by up to 0.4 for those from 90 to 150, and none under 90 was compared. For a line near 90 cm⁻¹ that pressure softens fast, they were −5.9 and −4.4.", "Polar modes are taken at their transverse frequencies.", "The remaining notes are on the crystal's structure and ground state.", "The gap in r²SCAN is typically 20 to 30% too narrow, by our tests."], "structure": {"cell": {"a": 3.257, "c": 7.999}, "sites": [["Ca", "2d", "1/3", "2/3", 0.323], ["Mg", "1a", 0, 0, 0], ["O", "1b", 0, 0, 0.5], ["O", "2d", "1/3", "2/3", 0.8536]], "relaxed_in": "r²SCAN", "starting_structure": "a calculated one from the Open Quantum Materials Database"}, "values": {"highest_mode_slope_cm-1_per_GPa": 4.6, "highest_mode_gruneisen_parameter": 1.03, "least_gruneisen_parameter_of_modes_from_50_cm-1": 1.03, "modes": [{"frequency_cm-1": 166, "symmetry": "Eg", "allowed_in": "Raman", "gruneisen_parameter": 1.9, "slope_cm-1_per_GPa": 2.4, "kinetic_energy_and_motion": "Ca 87%"}, {"frequency_cm-1": 177, "symmetry": "Eu", "allowed_in": "infrared", "gruneisen_parameter": 2.86, "slope_cm-1_per_GPa": 3.9, "kinetic_energy_and_motion": "Mg 74%, Ca 21%"}, {"frequency_cm-1": 297, "symmetry": "Eu", "allowed_in": "infrared", "gruneisen_parameter": 2.75, "slope_cm-1_per_GPa": 6.4, "kinetic_energy_and_motion": "O 75%, Ca 15%; stretches Mg–O and Ca–O"}, {"frequency_cm-1": 307, "symmetry": "A2u", "allowed_in": "infrared", "gruneisen_parameter": 2.36, "slope_cm-1_per_GPa": 5.6, "kinetic_energy_and_motion": "O 67%, Ca 31%; stretches Ca–O"}, {"frequency_cm-1": 320, "symmetry": "A1g", "allowed_in": "Raman", "gruneisen_parameter": 1.05, "slope_cm-1_per_GPa": 2.6, "kinetic_energy_and_motion": "Ca 78%, O 22%"}, {"frequency_cm-1": 320, "symmetry": "Eg", "allowed_in": "Raman", "gruneisen_parameter": 2.14, "slope_cm-1_per_GPa": 5.3, "kinetic_energy_and_motion": "O 87%"}, {"frequency_cm-1": 327, "symmetry": "Eu", "allowed_in": "infrared", "gruneisen_parameter": 1.79, "slope_cm-1_per_GPa": 4.6, "kinetic_energy_and_motion": "O 88%; stretches Ca–O"}, {"frequency_cm-1": 359, "symmetry": "A2u", "allowed_in": "infrared", "gruneisen_parameter": 1.11, "slope_cm-1_per_GPa": 3.1, "kinetic_energy_and_motion": "Mg 59%, O 33%"}, {"frequency_cm-1": 549, "symmetry": "A1g", "allowed_in": "Raman", "gruneisen_parameter": 1.11, "slope_cm-1_per_GPa": 4.8, "kinetic_energy_and_motion": "O 78%, Ca 22%; stretches Ca–O"}, {"frequency_cm-1": 571, "symmetry": "A2u", "allowed_in": "infrared", "gruneisen_parameter": 1.03, "slope_cm-1_per_GPa": 4.6, "kinetic_energy_and_motion": "O 68%, Mg 24%; stretches Ca–O"}], "bulk_modulus_GPa": 129, "percent_change_of_axes_for_1_percent_of_volume": {"a": 0.35, "c": 0.31}}, "ground_state": {"method": "r²SCAN", "program": "dft", "energy_above_hull_meV_per_atom": 80, "magnetic_order": "none"}, "notes_on_the_results": {"notes": ["A separate calculation of its harmonic spectrum, by frozen waves, found no imaginary mode at its own wavevectors."]}, "run_times": {"this_property": ["r²SCAN relaxation in a fixed cell, 5 runs (6 atoms, 576 k-points): from 8 s (1 step) to 17 s (4 steps) on 4 vCPUs (AMD EPYC), summing to 61 s.", "r²SCAN DFPT Γ-point phonons with their ground state, 3 runs (6 atoms, 144 k-points): 17 to 27 s each on 4 vCPUs (Intel Xeon), summing to 62 s.", "Together these used 8.2 vCPU-minutes."]}}